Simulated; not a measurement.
{"formula": "La4As3Te", "space_group": "Pmmm", "property": "electric field gradients and quadrupole couplings", "method": {"name": "r²SCAN+rVV10", "program": "dft", "known_error": "In our tests on 74 crystals, 83 quadrupole couplings of various elements lay typically 10% from the measured ones, and within 25% four times in five, though small ones can be far off."}, "notes": ["The gradients are for atoms at rest. Vzz is the tensor's principal value of largest size. A coupling is the size of eQVzz/h, for the isotope's tabulated quadrupole moment Q (Stone, IAEA, INDC(NDS)-0833, 2021). A site's number counts its element's sites in the structure's order.", "Spin–orbit coupling is left out, which can move the gradients at and beside Te. In our tests it moved some heavy elements' by next to nothing, and Bi's in Bi₂Se₃ by over half.", "At La1, La2, La3 and Te, a coarser mesh of k-points may change the gradient by up to a quarter, or by 0.04 × 10²¹ V/m² where it is small."], "values": {"sites": {"La1": {"Vzz_1e21_V_per_m2": 0.86, "asymmetry": 0.24, "isotope": "139La", "quadrupole_coupling_size_MHz": 4.26, "highest_NQR_line_MHz": 0.907}, "La2": {"Vzz_1e21_V_per_m2": 3.58, "asymmetry": 0.16, "isotope": "139La", "quadrupole_coupling_size_MHz": 17.8, "highest_NQR_line_MHz": 3.81}, "La3": {"Vzz_1e21_V_per_m2": -1.85, "asymmetry": 0.36, "isotope": "139La", "quadrupole_coupling_size_MHz": 9.2, "highest_NQR_line_MHz": 1.94}, "As1": {"Vzz_1e21_V_per_m2": 2.36, "asymmetry": 0.41, "Vzz_axis": "along b (towards a neighbouring La)", "isotope": "75As", "quadrupole_coupling_size_MHz": 17.7, "highest_NQR_line_MHz": 9.12}, "As2": {"Vzz_1e21_V_per_m2": 1.1, "asymmetry": 0.14, "Vzz_axis": "along b (towards a neighbouring La)", "isotope": "75As", "quadrupole_coupling_size_MHz": 8.29, "highest_NQR_line_MHz": 4.16}, "Te": {"Vzz_1e21_V_per_m2": -4.47, "asymmetry": 0.12}}}, "structure": {"cell": {"a": 4.398, "b": 6.25, "c": 8.865}, "sites": [["La", "1a", 0, 0, 0], ["La", "1c", 0, 0, 0.5], ["La", "2t", 0.5, 0.5, 0.2317], ["As", "1e", 0, 0.5, 0], ["As", "2s", 0.5, 0, 0.2512], ["Te", "1g", 0, 0.5, 0.5]], "relaxed_in": "r²SCAN+rVV10", "starting_structure": "a calculated one from the Alexandria database"}, "ground_state": {"method": "r²SCAN+rVV10", "program": "dft", "energy_above_hull_meV_per_atom": 19, "magnetic_order": "none"}, "notes_on_the_results": {"notes": ["By Löwdin's projections, As1's p orbital along the axis of Vzz holds 1.32 electrons, and the two across it 1.32 each on average; As2's p orbital along the axis of Vzz holds 1.32 electrons, and the two across it 1.33 each on average. These counts move charge from anions to cations, so they compare only between sites with like neighbours, and to about 0.03 electron. In our tests an imbalance of under 0.2 electron followed the gradient poorly."]}, "run_times": {"this_property": ["r²SCAN+rVV10 single point with electric field gradients, 2 runs (8 atoms): 12 s (700 k-points) and 29 s (1,638 k-points) on 16 vCPUs (AMD EPYC).", "r²SCAN+rVV10 single point (8 atoms, 360 k-points): 41 s on 4 vCPUs (AMD EPYC).", "Together these used 14 vCPU-minutes."]}}